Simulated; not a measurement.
{"formula": "BaHf(BO3)2", "space_group": "R-3c", "property": "lattice thermal conductivity", "of": {"temperature_K": 300}, "method": {"name": "the phonons' Boltzmann equation with three-phonon, four-phonon and isotope scattering, and wave-like tunnelling between branches, on forces from r²SCAN", "program": "The DFT code, phono3py 4.13 and FourPhonon 1.3, with our own scripts for the force constants", "known_error": "In our test of r²SCAN near 300 K on 44 crystals that are bonded in three dimensions, it lay typically 13% above single crystals' measured values and 50% above polycrystals', and one in ten was off by a factor of 2."}, "notes": ["The conductivity is a mean over directions, for the perfect lattice as it is at 0 K, whether or not that survives to this temperature.", "The force constants were fitted to the forces in 70 randomly displaced supercells, with Born charges found by perturbation theory with r²SCAN.", "The strongest bonds set the cubic forces' share, which says little of a loosely held atom.", "The carriers' medians are weighted by the heat that each mode carries, and that of the free path needn't be the product of the other two. These medians follow whichever modes still carry the heat, so more scattering can raise them.", "Branches are counted from the lowest at each wavevector.", "The phonons' mesh has 441 wavevectors, and a listed mode's share of the heat is that of all its equivalent wavevectors together. The modes nearest Γ also stand for the longer waves that the mesh misses, so their shares, and those of the lowest frequencies, depend on the mesh. The four-phonon rates are sampled at random, so the lifetime and share of a mode that is scattered mostly that way can be far off.", "Tunnelling between branches is in the conductivity, and is left out of the shares of the heat and of the medians.", "The grains' walls are taken to scatter every phonon. The values by axis within one grain have the bulk crystal's tunnelling.", "Wavevectors q are in the reciprocal axes of the conventional cell.", "The values leave out spin–orbit coupling.", "The remaining notes are on the crystal's structure and ground state.", "The gap in r²SCAN is typically 20 to 30% too narrow, by our tests."], "values": {"conductivity_W_per_m_K": 2.0, "conductivity_by_axis_W_per_m_K": {"a": 2.3, "b": 2.3, "c": 1.5}, "isotopically_pure_conductivity_W_per_m_K": 2.0, "conductivity_in_100_nm_grains_W_per_m_K": 1.8, "conductivity_by_axis_within_one_100_nm_grain_W_per_m_K": {"a": 2.1, "b": 2.1, "c": 1.2}, "frequency_below_which_heat_is_carried_in_100_nm_grains_cm-1": {"50%": 67, "90%": 238}, "percent_of_heat_by_the_lowest_three_branches_in_100_nm_grains": 39, "lattice_thermal_diffusivity_mm2_per_s": 0.96, "isochoric_heat_capacity_MJ_per_m3_K": 2.09, "heat_carriers": {"median_free_path_nm": 5.3, "median_speed_km_per_s": 2.1, "median_lifetime_ps": 2.8, "percent_of_heat_capacity_that_carries_half_the_heat": 2.7}, "frequency_below_which_heat_is_carried_cm-1": {"50%": 66, "90%": 229}, "percent_of_heat_by_frequency_cm-1": {"0 to 50": 37, "50 to 100": 32, "100 to 150": 13, "150 to 200": 7, "200 to 250": 4, "250 to 300": 1, "300 to 350": 3, "over 350": 4}, "percent_of_heat_by_branch": {"1": 20, "2": 13, "3": 11, "4": 5, "5": 8, "6": 5, "7 to 60": 38}, "modes_that_carry_the_most_heat": [{"branch": 3, "at": "q = (0, 0, 1/3)", "equivalent_wavevectors": 2, "frequency_cm-1": 13, "speed_km_per_s": 4.0, "lifetime_ps": 110, "percent_of_heat": 3.9}, {"branch": 2, "at": "q = (0, 1/7, 1/3)", "equivalent_wavevectors": 6, "frequency_cm-1": 36, "speed_km_per_s": 2.7, "lifetime_ps": 12, "percent_of_heat": 2.3}, {"branch": 1, "at": "q = (0, 1/7, 1/3)", "equivalent_wavevectors": 6, "frequency_cm-1": 21, "speed_km_per_s": 2.2, "lifetime_ps": 16, "percent_of_heat": 2.0}, {"branch": 1, "at": "q = (0, 1/7, 2/3)", "equivalent_wavevectors": 6, "frequency_cm-1": 27, "speed_km_per_s": 2.4, "lifetime_ps": 17, "percent_of_heat": 2.0}, {"branch": 6, "at": "q = (1/7, 0, 1/3)", "equivalent_wavevectors": 6, "frequency_cm-1": 66, "speed_km_per_s": 4.6, "lifetime_ps": 3.5, "percent_of_heat": 2.0}, {"branch": 1, "at": "q = (1/7, 0, 1/3)", "equivalent_wavevectors": 6, "frequency_cm-1": 23, "speed_km_per_s": 2.4, "lifetime_ps": 12, "percent_of_heat": 1.9}, {"branch": 2, "at": "q = (0, 1/7, 2/3)", "equivalent_wavevectors": 6, "frequency_cm-1": 36, "speed_km_per_s": 2.5, "lifetime_ps": 13, "percent_of_heat": 1.9}, {"branch": 6, "at": "q = (1/7, 0, 0)", "equivalent_wavevectors": 6, "frequency_cm-1": 66, "speed_km_per_s": 4.1, "lifetime_ps": 3.2, "percent_of_heat": 1.6}], "heat_capacity_weighted_anharmonic_linewidth_percent_of_frequency": 3.6, "cubic_forces_at_classical_thermal_displacements_percent_of_harmonic": 13, "four_phonon_percent_of_heat_carrying_phonons_scattering": 30, "tunnelling_percent_of_conductivity": 18}, "structure": {"cell": {"a": 5.155, "c": 33.952}, "sites": [["Ba", "6a", 0, 0, 0.25], ["Hf", "6b", 0, 0, 0], ["B", "12c", 0, 0, 0.1312], ["O", "36f", 0.0334, 0.4593, 0.2971]], "relaxed_in": "r²SCAN", "starting_structure": "a measured one from the Crystallography Open Database"}, "ground_state": {"method": "r²SCAN", "program": "dft", "energy_above_hull_meV_per_atom": 0, "magnetic_order": "none"}, "notes_on_the_results": {"notes": ["The conductivity would be 44% higher without four-phonon scattering, and 2% lower in the relaxation-time approximation.", "Tunnelling isn't calculated again for the mean values without four-phonon scattering, with one isotope of each element and in grains, but is held at 0.35 W/(m K).", "By the fitted force constants, the lowest optical mode at Γ is 50 cm⁻¹, moving the atoms mostly perpendicular to c, with 62% of its kinetic energy on Hf and 31% on O; and the lowest mode of the waves that double the cell, at q = (0, 0, 3/2), is 27 cm⁻¹, moving the atoms mostly perpendicular to c, with 42% of its kinetic energy on Hf, 28% on Ba and 25% on O. Under 40 cm⁻¹ the fit can be off by tens of cm⁻¹, and can hide a weak instability.", "A separate calculation of its harmonic spectrum, by frozen waves, found no imaginary mode at its own wavevectors.", "The remaining notes are on the crystal's structure and ground state.", "The crystal's relaxation began in space group R3c with 20 atoms in the primitive cell, and ended within 0.03 Å of the higher symmetry of space group R-3c."]}, "run_times": {"this_property": ["Drawing of randomly displaced supercells: 2 s on 4 vCPUs (AMD EPYC).", "r²SCAN single point, 60 runs: from 9 s (100 atoms, 2 k-points) to 24 s (100 atoms, 2×2×2 k-mesh) on 16 vCPUs (AMD EPYC), summing to 12 min.", "r²SCAN single point, 14 runs (60 atoms): from 12 s (3 k-points) to 24 s (4 k-points) on 4 vCPUs (AMD EPYC), summing to 4.1 min.", "r²SCAN DFPT permittivity and Born charges with their ground state (20 atoms, 49 k-points, further k-points of its own for the field's response): 38 s on 4 vCPUs (Intel Xeon 6975P-C).", "phono3py and FourPhonon, phonon Boltzmann transport with three-phonon scattering and randomly sampled four-phonon processes, after a fit of force constants to given forces (20 atoms, 441 three-phonon q-points): 5.8 min on 16 vCPUs (AMD EPYC).", "Together these used 5.0 vCPU-hours."]}}